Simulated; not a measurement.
{"formula": "Nb2Mo8Mn", "space_group": "C2/m", "property": "altermagnetism and spin splitting", "method": {"name": "r²SCAN", "program": "dft", "known_error": "Its classing of a given order agreed with a second analysis for all 137 antiferromagnets in our tests, so it is as sure as the calculated order and structure."}, "notes": ["The remaining notes are on the crystal's structure and ground state.", "r²SCAN can give a metal moments that are too large, or that the real one lacks, and can choose the wrong order."], "caution": "The crystal's structure or ground state is in some doubt; see the notes after the results.", "structure": {"cell": {"a": 16.107, "b": 3.175, "c": 7.057, "beta": 105.44}, "sites": [["Nb", "4i", 0.2747, 0, 0.3603], ["Mo", "4i", 0.0878, 0, 0.4449], ["Mo", "4i", 0.178, 0, 0.9097], ["Mo", "4i", 0.3651, 0, 0.8237], ["Mo", "4i", 0.4559, 0, 0.275], ["Mn", "2a", 0, 0, 0]], "relaxed_in": "r²SCAN", "starting_structure": "a calculated one from the Alexandria database"}, "values": {"is_altermagnet": false, "largest_spin_moment_within_a_sphere_μB": 3.18}, "ground_state": {"method": "r²SCAN", "program": "dft", "energy_above_hull_meV_per_atom": 66, "magnetic_order": "antiferromagnetic", "kind_of_order_is_decided_in_this_method": false}, "notes_on_the_results": {"notes": ["In the calculated order, spins are parallel out to 7.74 Å, and opposed in all of the Mn–Mn pairs at 8.21 Å and in all at 9.32 Å. The real crystal's pattern can be another.", "It isn't an altermagnet, since a translation takes one spin's atoms to the other's, which makes the two spins' bands the same at every k-point. None of the orders that were searched is one.", "The remaining notes are on the crystal's structure and ground state.", "The magnetic order is undecided, since the lowest states are too close to rank with confidence."]}}